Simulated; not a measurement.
{"formula": "Rb3Bi2SbTe6", "space_group": "C2/m", "property": "effective masses", "method": {"name": "r²SCAN+rVV10 without spin–orbit coupling or phonons, as the bare bands' conductivity masses, averaged over each edge's carriers at 300 K", "program": "The DFT code and BoltzTraP2 26.3.1", "known_error": "Without spin–orbit coupling, masses in compounds of Tl, Pb, Bi, Po or At can be far off, and in our tests on two lead chalcogenides were about four times the measured ones or more."}, "notes": ["A carrier's mass is the harmonic mean over directions.", "The distance to the next band is the least at one k-point, among the states within 0.1 eV of the edge.", "Spin–orbit coupling on its heavy atoms can change the masses markedly.", "Coordinates of k are in the reciprocal axes of the conventional cell.", "The remaining notes are on the crystal's structure and ground state.", "The ground state's two gaps alone don't show whether spin–orbit coupling has inverted the bands.", "Without spin–orbit coupling, the gap in r²SCAN+rVV10 of a compound of Pb, Bi or Po can be far wider than the real one, as it is in PbTe and Bi₂Te₃.", "With spin–orbit coupling a gap in r²SCAN+rVV10 is usually too narrow, unless the bands are inverted, so it needn't be nearer the real one than the gap without."], "structure": {"cell": {"a": 7.844, "b": 13.586, "c": 8.902, "beta": 107.08}, "sites": [["Rb", "2a", 0, 0, 0], ["Rb", "4g", 0, 0.3314, 0], ["Bi", "4h", 0, 0.1664, 0.5], ["Sb", "2d", 0, 0.5, 0.5], ["Te", "4i", 0.2407, 0, 0.7046], ["Te", "8j", 0.2317, 0.3361, 0.7037]], "relaxed_in": "r²SCAN+rVV10", "starting_structure": "a calculated one from the Alexandria database"}, "values": {"electron_mass_mₑ": 0.18, "electron_masses_by_direction_mₑ": {"along a": 0.13, "along b": 0.13, "normal to the ab plane": 1.3}, "electron_density_of_states_mass_mₑ": 0.26, "effective_density_of_conduction_states_at_300_K_per_cm3": 3.3e+18, "conduction_bottom_at": "zone-boundary point k = (0, 0, 0.5)", "distance_to_the_next_conduction_band_eV": 0.77, "hole_mass_mₑ": 1.6, "hole_masses_by_direction_mₑ": {"at 2° from a": 0.99, "along b": 1.2, "at 2° from the normal to the ab plane": 18}, "hole_density_of_states_mass_mₑ": 8.2, "effective_density_of_valence_states_at_300_K_per_cm3": 5.9e+20, "valence_top_at": "near k = (0, 0.67, 0.5)", "distance_to_the_next_valence_band_eV": 0.19}, "ground_state": {"method": "r²SCAN+rVV10", "program": "dft", "energy_above_hull_meV_per_atom": 1, "magnetic_order": "none"}, "run_times": {"this_property": ["r²SCAN+rVV10 single point with band energies, 6 runs (12 atoms, 3×3×3 k-mesh): from 13 s (bands at 38 k-points) to 65 s (bands at 320 k-points) on 16 vCPUs, summing to 3.3 min.", "r²SCAN+rVV10 single point with band energies (12 atoms, 3×3×3 k-mesh, bands at 1 k-point): 17 s on 4 vCPUs (Intel Xeon).", "BoltzTraP2, band interpolation and Boltzmann transport (12 atoms, 5 bands, 782 irreducible k-points): 20 s on 4 vCPUs (AMD EPYC).", "Together these used 56 vCPU-minutes."]}}